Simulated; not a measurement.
{"formula": "K2ZnSnO4", "space_group": "I-4", "property": "relaxed structure and formation energy", "method": {"name": "r²SCAN", "program": "dft", "known_error": "On oxides and halides in our tests, it missed measured formation enthalpies by 0.07 eV per atom and volumes by 1% on average. Its competing phases and elements may have used any of our builds. Put on one zero, their energies agreed within 0.13 meV per atom in nine of ten, but about one magnetic run in fifty ended in another state."}, "notes": ["A learned potential took the relaxation's first steps, and DFT finished it. No distortion of lower symmetry was looked for, except any that an order of spins or orbitals brings, so the crystal may be unstable against one.", "The values with spin–orbit coupling rest on a further run, with no atom moved. All the others leave it out.", "The hull is built from a list of measured and predicted phases of these elements, in the same method. Most of those were relaxed by a learned potential and then loosely by DFT, which in a few left the potential's cell as it was.", "A label such as K1 counts that element's sites, in the structure's order.", "The formation energy is relative to bcc K, hcp Zn, grey Sn and O₂ molecules.", "Our list of phases has no other structure of this formula, so none was compared.", "The gap of an oxide of Zn, Cd, In or tetravalent Sn in r²SCAN is often half the real one."], "structure": {"cell": {"a": 5.877, "c": 7.645}, "sites": [["K", "2a", 0, 0, 0], ["K", "2c", 0, 0.5, 0.25], ["Zn", "2b", 0, 0, 0.5], ["Sn", "2d", 0, 0.5, 0.75], ["O", "8g", 0.1505, 0.2561, 0.618]], "relaxed_in": "r²SCAN", "before_relaxation": {"source": "a calculated one from the Alexandria database", "space_group": "I-4", "cell": {"a": 5.922, "c": 7.958}, "sites": [["K", "2a", 0, 0, 0], ["K", "2c", 0, 0.5, 0.25], ["Zn", "2b", 0, 0, 0.5], ["Sn", "2d", 0, 0.5, 0.75], ["O", "8g", 0.1506, 0.2559, 0.6195]]}}, "values": {"formation_energy_eV_per_atom": -1.719, "energy_above_hull_meV_per_atom": 26, "cohesive_energy_eV_per_atom": 3.94, "band_gap_eV": 2.35, "gap_is_direct": true, "least_direct_gap_eV": 2.35, "density_g_per_cm3": 4.1, "volume_Å3_per_atom": 16.5, "magnetic_order": "none", "formation_energy_with_spin_orbit_eV_per_atom": -1.717, "band_gap_with_spin_orbit_eV": 2.35, "least_direct_gap_with_spin_orbit_eV": 2.35, "dimensions_of_bonding": 3, "is_polar": false, "nearest_neighbours_Å": {"Sn–O": 1.96, "Zn–O": 1.97, "K–O": 2.66}, "neighbours": {"K1": "8 O (4 at 2.66 and 4 at 3.40 Å)", "K2": "8 O (4 at 2.74 and 4 at 3.28 Å)", "Zn": "4 O at 1.97 Å [ZnO₄ tetrahedron, angles 102 to 125°]", "Sn": "4 O at 1.96 Å [SnO₄ tetrahedron, angles 105 to 118°]", "O": "1 Sn at 1.96 Å, 1 Zn at 1.97 Å (Sn–O–Zn 126°) and 4 K (2 at 2.66 to 2.74 and 2 at 3.28 to 3.40 Å)"}, "shortest_distances_of_other_pairs_Å": {"K–K": 3.51, "K–Zn": 3.51, "K–Sn": 3.51, "Zn–Sn": 3.51}, "lowest_mixture_of_other_formulas": [{"formula": "K2SnO3", "space_group": "Pnma", "share_of_atoms": 0.75, "formation_energy_eV_per_atom": -1.781, "structure_is_from": "the Materials Project"}, {"formula": "ZnO", "space_group": "P6_3mc", "share_of_atoms": 0.25, "formation_energy_eV_per_atom": -1.636, "structure_is_from": "the Materials Project"}], "energy_above_that_mixture_meV_per_atom": 26}, "notes_on_the_results": {"notes": ["Through its 4 O, Zn shares corners with 4 Sn. Through its 4 O, Sn shares corners with 4 Zn. That count leaves out K.", "No moments survive from a start with parallel spins.", "The band gap is direct, at Γ."]}, "run_times": {"relaxation_and_ground_state": ["The learned potential PET-MAD, first guess at the structure, which DFT may not use (8 atoms): 14 s on 4 vCPUs (Intel Xeon).", "r²SCAN single point, 3 runs (8 atoms): from 4 s (4×4×4 k-mesh) to 16 s (7×7×7 k-mesh) on 4 vCPUs, summing to 30 s.", "r²SCAN relaxation (8 atoms, 4×4×4 k-mesh, 5 steps): 8 s on 4 vCPUs (AMD EPYC).", "r²SCAN single point with band energies, 2 runs (8 atoms, 4×4×4 k-mesh): 4 s (bands at 3 k-points) and 8 s (bands at 73 k-points) on 4 vCPUs (AMD EPYC).", "r²SCAN+SOC single point with band energies (8 atoms, 4×4×4 k-mesh, bands at 8 k-points): 8 s on 4 vCPUs (AMD EPYC).", "Together these used 4.8 vCPU-minutes."]}}